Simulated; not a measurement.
{"formula": "Mo2C", "space_group": "P-31m", "property": "dilute substitutional solute", "of": {"solute": "In"}, "method": {"name": "r²SCAN supercell, relaxed in a fixed cell and corrected for its strain", "program": "dft", "known_error": "In pure non-magnetic metals, plain r²SCAN missed 22 measured heats of solution by 0.13 eV on average and up to 0.5, 32 changes of volume by 0.6 Å³ and up to 3.8, with transition metals' the worst, and 18 bindings with a vacancy by 0.07 eV and up to 0.2, and all three heats at saturation were 0.3 to 0.7 eV too high; no compound was checked."}, "notes": ["One atom of In took the place of one of Mo or C in a supercell of 72 atoms that repeats every 9.5 Å, and the atoms were relaxed in the fixed cell. Each of three unlike sites was calculated.", "An element's sites are numbered in the order in which the structure lists them."], "caution": "Some of these results are doubtful; see the notes after them.", "structure": {"cell": {"a": 5.214, "c": 4.756}, "sites": [["Mo", "6k", 0.3333, 0, 0.2485], ["C", "1a", 0, 0, 0], ["C", "2d", "1/3", "2/3", 0.5]], "relaxed_in": "r²SCAN", "starting_structure": "a calculated one from the Open Quantum Materials Database"}, "values": {"replaces": "Mo", "heat_of_solution_from_its_element_eV": 2.3, "chemical_potential_of_the_replaced_atom_for_that_heat_from_its_element_eV": -0.02, "heat_of_solution_at_saturation_eV": 2.37, "change_of_volume_Å3_per_solute_atom": 5.0}, "ground_state": {"method": "r²SCAN", "program": "dft", "energy_above_hull_meV_per_atom": 19, "magnetic_order": "none"}, "notes_on_the_results": {"notes": ["Its heat of solution on Mo is 2.30 eV, counted from tetragonal In (space group I4/mmm). That is for the growth of the host that favours the solute most, with a chemical potential, counted from the element at 0 K, of −0.02 eV for Mo, in equilibrium with solid MoC from the Materials Project. The heat would be 5.67 eV on C1 and 6.40 eV on C2, in the growth that favours each. So those differences needn't be site preferences. The In prefers the site of Mo to that of C1 by 3.41 eV where the host is grown poorest in Mo, and the site of Mo to that of C1 by 3.34 eV where it is poorest in C. At saturation the heat on Mo is 2.37 eV, with chemical potentials, counted from the elements at 0 K, of −0.07 eV for In and −0.02 eV for Mo, in equilibrium with solid MoC from the Materials Project and solid MoIn₄ from Alexandria. That heat depends on how stable solid MoIn₄ really is, for which only a predicted structure was used. The higher the heat at saturation, the less dissolves.", "With the In on Mo, relaxing moves the nearest atoms: 3 C by 0.13 Å outwards on average. The In ends 0.18 Å off the site, and as nearest neighbours has 3 C at 2.28 Å. By the cell's stress and the host's bulk modulus, each atom of In would swell the crystal by 5.0 Å³, or 40% of a mean atom's volume. For the fixed cell's strain, 0.02 eV has been taken off its energy there. This state has no moments, and no run started with one on the solute.", "On C1 the In would change the volume by +15.2 Å³, ends 1.44 Å off the site, and has 6 Mo at 2.46 to 2.85 Å. On C2 it would change the volume by +19.3 Å³, ends 0.89 Å off the site, and has 8 Mo at 2.51 to 2.88 Å and 2 C at 2.80 Å.", "No site between the atoms was calculated. Each cell was relaxed again after the In had been pushed 0.3 Å off its place, so that no symmetry could hold it. That lowered the cell's energy by 2.16 eV for the lone In on C1 and 0.79 eV for the lone In on C2, and the results above are for those forms. A lower form may still have been missed. Zero-point motion and the entropy of vibrations are left out.", "The remaining notes are on the crystal's structure and ground state.", "The crystal lies 19 meV per atom above another structure of this formula, one from the Materials Project in space group Pbcn."]}, "run_times": {"this_property": ["Choice of a supercell: 2 s on 16 vCPUs (AMD EPYC).", "r²SCAN single point, 3 runs: from 3 s (9 atoms, 1,536 k-points) to 4 s (72 atoms, 3×3×3 k-mesh, spin-polarised) on one H100 GPU, summing to 9 s.", "r²SCAN single point, 10 runs: from 9 s (9 atoms, 1,536 k-points) to 7.7 min (72 atoms, 192 k-points) on 16 vCPUs, summing to 32 min.", "r²SCAN relaxation in a fixed cell (72 atoms, 3×3×3 k-mesh, 6 steps): 5 s on one H100 GPU.", "r²SCAN relaxation in a fixed cell, 8 runs (72 atoms, 3×3×3 k-mesh): from 22 s (5 steps) to 3.5 min (11 steps) on 16 vCPUs (AMD EPYC), summing to 17 min.", "r²SCAN relaxation in a fixed cell, 2 runs (72 atoms, 3×3×3 k-mesh): 1.9 min (8 steps) and 3.0 min (7 steps) on 4 vCPUs (AMD EPYC).", "Together these used 13 vCPU-hours and 14 s of an H100.", "Its runs, timed or not, include those on the perfect crystal, but not any shared ones behind its elements' energies and its competing phases."]}}